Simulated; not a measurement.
{"formula": "Sc7Sn3N2", "space_group": "Cmmm", "property": "magnetic ground state among collinear orders", "method": {"name": "r²SCAN", "program": "dft", "known_error": "On metals with no moment on V to Ni or in an f shell in our tests, it told rightly whether a magnet has a net moment or is an antiferromagnet in 4 of 7, gave moments to 7 of 18 that have no magnetic order, and made weak magnets' moments several times too large. Its competing phases and elements may have used any of our builds. Put on one zero, their energies agreed within 0.13 meV per atom in nine of ten, but about one magnetic run in fifty ended in another state."}, "notes": ["The moments are spins alone, and a site's is that within a sphere whose radius is about 0.4 of its atom's shortest bond.", "A label such as Sc2 counts that element's sites, in the structure's order.", "The values with spin–orbit coupling rest on a further run, with no atom moved and the spins started along c. All the others leave it out.", "The polarisation is averaged over about 0.1 eV."], "caution": "Some of these results are doubtful; see the notes after them.", "values": {"magnetic_order": "ferromagnetic", "kind_of_order_is_decided_in_this_method": false, "net_moment_μB_per_formula_unit": 0.81, "magnetisation_T": 0.042, "site_moments_μB": {"Sc2": 0.14, "Sc3": 0.04}, "spin_polarisation_at_fermi_level_percent": 15, "with_spin_orbit": {"net_spin_moment_μB_per_formula_unit": 0.81}, "without_it_on_the_same_k_points": {"net_spin_moment_μB_per_formula_unit": 0.81}, "list_of_orders": [{"order": "parallel spins", "energy_meV_per_magnetic_atom": 0}, {"order": "spins opposed in all of the Sc2–Sc2 pairs at 9.07 Å", "energy_meV_per_magnetic_atom": 1.1}, {"order": "no moments", "energy_meV_per_magnetic_atom": 10.6}]}, "structure": {"cell": {"a": 4.433, "b": 23.041, "c": 4.372}, "sites": [["Sc", "2a", 0, 0, 0], ["Sc", "4i", 0, 0.1969, 0], ["Sc", "4i", 0, 0.4022, 0], ["Sc", "4j", 0, 0.0967, 0.5], ["Sn", "2c", 0.5, 0, 0.5], ["Sn", "4j", 0, 0.3089, 0.5], ["N", "4i", 0, 0.0972, 0]], "relaxed_in": "r²SCAN", "starting_structure": "a calculated one from the Alexandria database"}, "ground_state": {"method": "r²SCAN", "program": "dft", "energy_above_hull_meV_per_atom": 53}, "notes_on_the_results": {"notes": ["By their coarse meshes of k-points, the list's energies can be several meV off.", "Another structure of this formula, one from Alexandria in space group I4/mmm, lies 38 meV per atom below the crystal.", "The magnetic order is undecided, since the lowest states are too close to rank with confidence. One of them has opposed spins and no net moment, and the values are for another. DFT often gives a metal weak moments that the real one lacks, so this one's may not be real.", "No state is clearly lower than this one, of those found from 13 collinear starts. The list's distances and energies, per magnetic atom, are from rougher runs with fewer k-points, on the structure relaxed from parallel spins. With the two compared states relaxed and with the full k-points, the best other state lies 0.2 meV per magnetic atom lower. That is so slight that parallel spins are shown by convention. One rougher run, whose opposed spins are slight within the atomic spheres, ended 3.3 meV per magnetic atom above parallel spins, and isn't counted among the other states. The atoms that count as magnetic here are 2/7 of the Sc."]}}